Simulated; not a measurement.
{"formula": "LiBaBO3", "space_group": "P2_1/c", "property": "band gap under pressure", "method": {"name": "r²SCAN, from cells of slightly less and more volume with the shape and atoms relaxed, at 0 K", "program": "dft", "known_error": "In our tests of r²SCAN on nine mostly stiff crystals without moments, the gap's dE/d ln V was on average 1.0 eV from the measured one and its dE/dP 7 meV per GPa, though a soft crystal's error per GPa can be many times that."}, "notes": ["The remaining notes are on the crystal's structure and ground state.", "The gap in r²SCAN is typically 20 to 30% too narrow, by our tests."], "values": {"gap_slope_with_pressure_meV_per_GPa": 35.1, "gap_slope_with_log_volume_eV": -2.42, "least_direct_gap_slope_with_log_volume_eV": -2.42, "hydrostatic_bulk_modulus_GPa": 69.0}, "structure": {"cell": {"a": 6.479, "b": 7.114, "c": 7.414, "beta": 117.75}, "sites": [["Li", "4e", 0.0957, 0.071, 0.1974], ["Ba", "4e", 0.3239, 0.6394, 0.1644], ["B", "4e", 0.2104, 0.1635, 0.9172], ["O", "4e", 0.0136, 0.1624, 0.7277], ["O", "4e", 0.2566, 0.0054, 0.0381], ["O", "4e", 0.354, 0.1818, 0.4758]], "relaxed_in": "r²SCAN", "starting_structure": "a measured one from the Crystallography Open Database"}, "ground_state": {"method": "r²SCAN", "program": "dft", "energy_above_hull_meV_per_atom": 0, "band_gap_eV": 5.05, "magnetic_order": "none"}, "notes_on_the_results": {"notes": ["With 2% less and more volume (steps of 0.02 in ln V), and the shape and atoms relaxed, the pressure changes by +1.47 and −1.29 GPa, which is a bulk modulus of 69.0 GPa. Each 1% of volume changes a by 0.47%, b by 0.21% and c by 0.50%, and the angles too.", "The r²SCAN gap changes by +48 meV when squeezed and by −49 meV when stretched, so dE/d ln V is −2.42 eV and dE/dP is 35.1 meV per GPa.", "The gap stays direct, so the least direct gap has nearly the same slope."]}, "run_times": {"this_property": ["r²SCAN relaxation in a fixed cell, 7 runs (24 atoms, 120 k-points): from 14 s (3 steps) to 31 s (6 steps) on 16 vCPUs (AMD EPYC), summing to 2.5 min.", "r²SCAN single point with band energies, 3 runs (24 atoms, 36 k-points, bands at 63 k-points): 10 to 13 s each on 16 vCPUs (AMD EPYC), summing to 35 s.", "Together these used 49 vCPU-minutes."]}}